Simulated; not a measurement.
{"kind": "the pinning of a ferroelectric domain wall by a point defect", "material": "Hf₀.₅Zr₀.₅O₂ (ordered, in planes that alternate along c)", "phase": "the polar orthorhombic phase (Pca2₁), with its long axis a, its polar and spacer layers of oxygen stacked along b, and its polar axis c. Its non-polar parent is taken as the cubic fluorite", "condition": "on its own relaxed lattice", "wall": "180° wall on (010), with the tetragonal pattern kept and the polar layers in register", "domains": "B is A under the operation (−a,b,−c) about a cation's site of the cubic fluorite. The tetragonal pattern is the oxygen columns' alternating shift along a.", "route": "As the wall moves, each oxygen stays within its own tetrahedron of cations.", "defect": "Ta in place of Hf, with a charge of +1", "site": "at (0, 0, 0) of the non-polar parent's cell", "method": "Plane-wave PAW DFT at 0 K, with no applied field and no zero-point energy, in our DFT code, whose builds are named with the runs below. The main method is r²SCAN+rVV10, on whose forces the structures were relaxed. The periodic cell has 216 sites and two walls, and is 45 Å long. Its vectors are held at the clean cell's, midway through a step. The defect repeats every 7.3 Å along the wall, one to 53 Å², and every energy is for that area. A uniform background balances its charge, with no correction. Its images make a charged sheet, whose field can attract a wall that is more polarisable than a domain. One wall was put at 4 places, 5.0 Å apart. At each, the defect began on its own site, wherever the switching had carried that, and its diffusion wasn't searched. Deep in a domain the defect lies 13.9 Å or more from either wall. Each time DFT relaxed it, the learned potential PET-MAD then relaxed 11 shaken copies, and DFT tried the lowest other forms that it found, and those from the wall's other places, if any. PET-MAD also relaxed up to 8 starts each time with one nearby oxygen moved by about 1 Å. DFT tried up to three low forms from those, and any like forms from the other places, short of a hop, which lowered none of the structures. A wall's stated distance leaves out any slide or lean of under a fifth of a step. At its lowest place, the host's moves and any empty site count from a clean cell whose wall lies only about there, which can shift them by 0.1 Å or more. A climbing elastic band joins each place to the next. It began on the clean wall's path, and on another too where PET-MAD found a lower one from other orders of the moving rows. The values in r²SCAN, PBEsol, LDA and HSE06 are single points on the main method's structures, stretched to each one's own lattice, which tend to agree better than separate relaxations would. At this wall the LDA can favour the form halfway through a step, where it usually has no point. So its barriers, which count from a band's ends, can lie far under its highest climbs, as they did by 21 to 69% in three alloys that are rich in Zr. Our DFT code's energies are on a shifted 2×2×1 k-mesh, at a cutoff of 540 eV (510 in HSE06). Its search for lower electronic states was on for each of those points, which were closed shells, without spin.", "numerical_checks": "For 55 cases in AlN, GaN and ZnO, a cell of 1.5 or 2 times the area, with longer columns, changed 54 bindings by 0.012 eV on average (7% of their mean size, and 0.15 eV at most, though some under 0.04 eV rose by half or more), and one by 0.22 eV, or 46% (GaN's N vacancy with a charge of +3, which took another form in the wider cell). But the barrier through the defect, less the clean wall's, fell in 46 of the 47 that have one, on average by about 100% of its mean size, and in nine enough to change its sign. For three defects in PbTiO₃, at 2.25 times the area, those two changes were 27% and 87%. For six at HfO₂'s Pbca wall, at twice the area, they were 7% and 104%, and for a charged vacancy the second changed sign. At another of HfO₂'s (010) walls three bindings fell by 8 to 38%, most for a charged vacancy that had held the wall partway through a step. So barriers, and such bindings, hold only for the cell that is named. Other walls of fluorites, and the niobates, hadn't been compared so. In 16 cases VASP's bindings on the same structures differed by 4% on average. Three times as many shaken copies changed none of 15 defects in AlN, HfO₂ and PbTiO₃ by over 1 meV, but shakes can miss a lower form altogether. Only fluorites can have had such starts, and the method says if they did. ", "series": ["The 180° wall on (010), with the tetragonal pattern kept and the polar layers in register, moving so that each oxygen stays within its own tetrahedron of cations, in Hf₀.₅Zr₀.₅O₂ (ordered, in planes that alternate along c), on its own relaxed lattice, with a defect at (0, 0, 0) of the non-polar parent's cell, in a supercell of 216 sites, changing the defect", "The 180° wall on (010), with the tetragonal pattern kept and the polar layers in register, moving so that each oxygen stays within its own tetrahedron of cations, with Ta in place of a cation, with a charge of +1, at (0, 0, 0) of the non-polar parent's cell, in a supercell of 216 sites, changing the crystal"], "lab_check": "No measured wall energy, barrier or binding energy was found for HfO₂ or ZrO₂, so these values are unchecked. Of the first twelve 180° walls calculated in Hf₀.₅Zr₀.₅O₂, the main method's lowest is the one that is locally Pbca, which is the one that has been imaged (PMC8814215). That is a weak test, since earlier calculations agree. A preprint's line scans find more La at two of HfO₂'s walls than in the domains (arXiv:2603.15041), and our mark, set beforehand, was that La paired with a vacancy binds by over 0.05 eV at more than half of the walls. It does so at four of the six that were calculated, one of them by only 0.07 eV, and the other two give no binding, since the vacancy hops. That too is weak, as it tests only a sign, and our rule for telling a hop was settled after those runs.", "frame": "The wall lies in the xy plane, with the domain A above it and B below, and a step moves it upwards, so that B grows. From the non-polar parent, A's cations are shifted against its anions towards +x, and B's towards −x, and at a 90° wall both towards +z as well. A row is a line of atoms along x.", "meanings": "The binding energy is how far the lowest of the wall's places lies below the defect deep in the domain that it prefers. It's about zero or negative for a defect that repels the wall. The highest climb is the largest rise from any place to a later one as the wall passes, where steps beyond those calculated are taken to have the clean barrier.", "binding_energy_eV": {"r²SCAN+rVV10": 0.205, "r²SCAN": 0.198, "PBEsol": 0.185, "LDA": 0.194, "HSE06": 0.192}, "energy_deep_in_B_less_that_deep_in_A_eV": {"r²SCAN+rVV10": 0.0, "r²SCAN": -0.001, "PBEsol": 0.0, "LDA": 0.0, "HSE06": -0.001}, "clean_wall's_barrier_eV": {"r²SCAN+rVV10": 0.141, "r²SCAN": 0.158, "PBEsol": 0.127, "LDA": 0.08, "HSE06": 0.145}, "barrier_of_the_step_through_the_defect_upwards_and_downwards_eV": {"r²SCAN+rVV10": [0.282, 0.34], "r²SCAN": [0.285, 0.344], "PBEsol": [0.277, 0.325], "LDA": [0.255, 0.305], "HSE06": [0.3, 0.355]}, "highest_climb_to_pass_the_defect_upwards_and_downwards_eV": {"r²SCAN+rVV10": [0.346, 0.346], "r²SCAN": [0.356, 0.356], "PBEsol": [0.312, 0.325], "LDA": [0.274, 0.305], "HSE06": [0.337, 0.355]}, "agreement": "The methods agree on the sign of the defect's binding energy to the wall, and span 10% of the largest value. The methods agree on the sign of the barrier of the step through the defect, as the mean of its two directions, less the clean wall's, and span 22% of the largest value. The methods agree on the sign of the highest climb to pass the defect, in the harder direction, less the clean wall's barrier, and span 12% of the largest value.", "as_the_wall_passes": {"states": ["defect deep in A", "wall 8.9 Å below the defect", "top of band 1", "wall 3.8 Å below the defect", "top of band 2", "wall 1.3 Å above the defect", "top of band 3", "wall 6.2 Å above the defect", "defect deep in B"], "energies_eV": {"r²SCAN+rVV10": [0.0, -0.024, 0.079, -0.147, 0.136, -0.205, 0.026, -0.048, 0.0], "r²SCAN": [0.0, -0.024, 0.085, -0.139, 0.146, -0.199, 0.027, -0.05, -0.001], "PBEsol": [0.0, -0.022, 0.076, -0.137, 0.14, -0.185, 0.034, -0.043, 0.0], "LDA": [0.0, -0.022, 0.049, -0.144, 0.111, -0.194, 0.017, -0.043, 0.0], "HSE06": [0.0, -0.023, 0.081, -0.137, 0.162, -0.193, 0.026, -0.051, -0.001]}}, "in_r²SCAN+rVV10": {"clean_wall_energy_mJ_per_m2": 368, "single_domain": {"lattice_Å": {"a": 5.251, "b": 5.039, "c": 5.063}, "change_of_polarisation_as_the_wall_passes_by_Berry_phases_µC_per_cm2": 107.8}, "deep_in_A": {"Ta in place of Hf": {"distances_to_the_nearest_counter_ions_Å": [1.92, 2.03, 2.03, 2.05, 2.06, 2.18, 2.2, 3.31], "Bader_charge": 3.04}, "furthest_move_of_a_host_atom": "O, by 0.13 Å"}, "deep_in_B": {"Ta in place of Hf": {"distances_to_the_nearest_counter_ions_Å": [1.92, 2.03, 2.03, 2.05, 2.05, 2.18, 2.2, 3.31], "Bader_charge": 3.04}, "furthest_move_of_a_host_atom": "O, by 0.13 Å"}, "at_the_lowest_of_the_wall's_places": {"Ta in place of Hf": {"distances_to_the_nearest_counter_ions_Å": [1.92, 1.98, 1.98, 2.01, 2.12, 2.21, 2.31, 3.15], "Bader_charge": 3.05}, "furthest_move_of_a_host_atom": "O, by 0.16 Å"}}, "from_the_last_filled_level_to_the_first_empty_one_on_the_k-mesh_deep_in_A_deep_in_B_and_at_the_lowest_place_eV": {"about": "The charged sheet bends the bands across this cell, which can narrow these by 1 eV or more, and in a squat cell its images can widen them. So they're neither the crystal's gap nor a lone defect's level.", "r²SCAN+rVV10": [3.7, 3.7, 3.94], "HSE06": [4.75, 4.75, 5.0], "with_the_walls_and_no_defect": {"r²SCAN+rVV10": 4.5, "HSE06": 5.62}}, "structure_in_r²SCAN+rVV10": {"about": "The atoms within 3.9 Å of the defect at the lowest of the wall's places, in Å from it.", "atoms": ["Ta 0.000 0.000 0.000", "O -0.794 0.904 -1.494", "O -1.279 -0.916 1.194", "O 1.191 1.139 1.101", "O 1.643 -0.527 -1.022", "O -0.729 -1.698 -1.030", "O 1.172 -1.475 1.162", "O -1.258 1.574 1.135", "O 1.706 2.053 -1.672", "Zr 2.394 0.005 2.471", "Zr -2.462 -2.436 -0.053", "Hf -0.088 -2.489 2.445", "O -3.319 -0.576 -1.034", "Zr 2.576 -2.437 -0.014", "O 0.744 -0.767 3.490", "Zr -2.690 0.000 2.481", "Zr 2.495 0.282 -2.694", "Hf -0.113 2.779 2.437", "Zr -2.580 0.263 -2.697", "Zr -2.487 2.814 -0.014", "Hf -0.025 -2.639 -2.707", "Hf -0.021 2.642 -2.706", "O -0.826 3.545 -1.095", "Zr 2.601 2.814 -0.053"]}, "run_times": ["r²SCAN+rVV10 relaxation of the unit cell in our DFT code, with starts or steps proposed by the learned potential PET-MAD, and its Berry phases (12 atoms): 55 s on 8 vCPUs (AMD EPYC).", "r²SCAN+rVV10 relaxations and elastic bands of a clean wall in our DFT code, with starts or steps proposed by the learned potential PET-MAD (108 atoms): 3,581 s on 8 vCPUs (AMD EPYC).", "r²SCAN+rVV10 single points in our DFT code, with a search for lower electronic states (108 atoms): 784 s on 8 vCPUs (AMD EPYC).", "r²SCAN+rVV10 relaxations and elastic bands of the clean wall in the defect's cell, in our DFT code, with starts or steps proposed by the learned potential PET-MAD (216 atoms): 1,965 s on 32 vCPUs (AMD EPYC).", "r²SCAN+rVV10 relaxations of the defect with the wall at one place, in our DFT code, with starts or steps proposed by the learned potential PET-MAD, 6 runs (216 atoms): 491 to 902 s each on 16 vCPUs (AMD EPYC, Intel Xeon).", "r²SCAN+rVV10 relaxations in our DFT code, where the defect's forms at the wall's places differed, from each other's: 6 s on 16 vCPUs (AMD EPYC).", "a search by the learned potential PET-MAD for forms of the defect with one anion moved far, and r²SCAN+rVV10 relaxations in our DFT code of any low ones, 6 runs: 91 to 142 s each on 16 vCPUs (AMD EPYC, Intel Xeon).", "r²SCAN+rVV10 elastic bands of one step of the wall, in our DFT code, with starts or steps proposed by the learned potential PET-MAD, 3 runs (216 atoms): 1,990 to 3,504 s each on 16 vCPUs (Intel Xeon).", "r²SCAN+rVV10 single points in our DFT code, with a search for lower electronic states, 2 runs (216 atoms): 1,004 to 2,361 s each on 16 vCPUs (AMD EPYC).", "r²SCAN relaxation of the unit cell in our DFT code, with starts or steps proposed by the learned potential PET-MAD, and its Berry phases (12 atoms): 61 s on 8 vCPUs (AMD EPYC).", "r²SCAN single points in our DFT code, with a search for lower electronic states, 2 runs (216 atoms): 987 to 2,031 s each on 16 vCPUs (AMD EPYC).", "PBEsol relaxation of the unit cell in our DFT code, with starts or steps proposed by the learned potential PET-MAD, and its Berry phases (12 atoms): 62 s on 8 vCPUs (AMD EPYC).", "PBEsol single points in our DFT code, with a search for lower electronic states, 2 runs (216 atoms): 329 to 579 s each on 16 vCPUs (Intel Xeon).", "LDA relaxation of the unit cell in our DFT code, with starts or steps proposed by the learned potential PET-MAD, and its Berry phases (12 atoms): 55 s on 8 vCPUs (AMD EPYC).", "LDA single points in our DFT code, with a search for lower electronic states, 2 runs (216 atoms): 239 to 522 s each on 16 vCPUs (AMD EPYC).", "HSE06 relaxation of the unit cell in our DFT code, with starts or steps proposed by the learned potential PET-MAD (12 atoms): 60 s on 8 vCPUs (AMD EPYC).", "HSE06 single points in our DFT code, with a search for lower electronic states (216 atoms): 147 s on one H200.", "HSE06 single points in our DFT code, with a search for lower electronic states (216 atoms): 13,909 s on 32 vCPUs (AMD EPYC 9755)."]}